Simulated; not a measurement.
{"material": "AlN with Sc on 33.3% of the cation sites, as a (0001) film at +2% biaxial strain", "wanted": "its permittivity, stiffness and piezoelectric constants", "series": ["AlN with n Sc on cation sites, in a cell of 48 formula units, as a film at +2% strain: the number n changes", "AlN with 16 Sc on cation sites, in a cell of 48 formula units, as a film: the strain changes", "AlN with 16 X on cation sites, in a cell of 48 formula units, as a film at +2% strain: the element X changes"], "method": "Plane-wave PAW DFT in our DFT code, at 0 K, in a neutral periodic cell of 48 formula units, Al32Sc16N48, with a smooth cutoff centred at 570 eV (510 in HSE06). Structures were searched with the learned potential PET-MAD, and relaxed on the forces of r²SCAN+rVV10. The cations are in one fixed quasi-random arrangement. The film is a bulk cell with no surfaces, whose plane is held at this strain from the same composition's stress-free wurtzite phase (positive is tensile). Its height is free. Values in r²SCAN, PBEsol and LDA are each relaxed again in that functional, on its own lattice. Gaps are between the last filled and the first empty level on four k-points that include Γ, after a search for lower electronic states, and HSE06's are on the r²SCAN+rVV10 structures. Optical permittivities and Born charges are by perturbation theory, on k-points that our DFT code refines. The ions' harmonic response, the stiffness and the Berry phases are by finite differences on the k-point (¼, ¼, ¼).", "definitions": "Permittivities are relative and at fixed strain, stiffnesses are at fixed field, and piezoelectric constants are the proper ones. All are those of one domain, with no part from moving walls, hopping defects or a change of phase. Axis 3 is c, from a cation to the anion that it bonds along c, and the tensors are averaged about it. d33f = e33/C33 and e31f = e31 − e33·C13/C33 are a clamped film's, kt² = e33²/(e33² + ε₀·ε33·C33), and the sound speed is the longitudinal one at open circuit. Stiffnesses are the slopes of the stress in the strained state, and C13 is that of σ3. The effective polar frequency is that at which one vibration with all the Born charges' strength would give the ions' part of the permittivity. The shifts are means along axis 3, for a field or a strain along it, and linearity is tested only there. Coordinations are Hoppe's effective ones.", "known_errors": ["Mean errors of r²SCAN+rVV10 against measurements at room temperature, with marks that were set beforehand: undoped wurtzites' stiffness, 5% on 15 values (mark 10%); undoped wurtzites' piezoelectric constants, 17% on 6 values (mark 20%); undoped wurtzites' static permittivity, 8% on 5 values (mark 15%); AlScN's stiffness, 5% on 14 values (mark 10%) and 8% on 6 changes with doping (mark 50%); AlScN's piezoelectric constants e, 10% on 11 values (mark 20%) and 22% on 2 changes with doping (mark 50%); AlScN's piezoelectric constants d, 13% on 7 values (mark 30%); d33 in wurtzite alloys other than AlScN, 57% on 4 values (mark 30%), which misses; their gain in d33, 37% on 6 changes with doping (mark 50%); AlN alloys' coupling, 36% on 7 values (mark 30%) and 65% on 2 changes with doping (mark 50%), which misses; AlN alloys' sound speed, 6% on 5 values (mark 7%) and 20% on 3 changes with doping (mark 50%); AlN alloys' static permittivity, 19% on 8 values (mark 20%); wurtzites' optical permittivity, 12% on 11 values (mark 10%) and 37% on 5 changes with doping (mark 50%), which misses.", "For AlN and its alloys alone, the sizes were off by these amounts: static permittivity −35 to +15% (9 values); constants e −13 to +24% (14 values); constants d −22 to +28% (9 values); coupling −4 to +94% (7 values); stiffness −16 to +14% (19 values); optical permittivity −6 to −3% (3 values).", "Most alloys' measured values are films' or resonators', and laboratories differ by up to about half, so that error may not all be the method's. Strained films, GaN's piezoelectric constants and hosts other than AlN, GaN and ZnO weren't checked against measurements.", "Against denser k-meshes, in three alloys, the semilocal permittivities, stiffnesses and e33 moved by 0.2% at most, and the shears' e by under 2%.", "In 8 polar cells VASP, along our DFT code's patterns of shifts, differed on average by 12.6% in the ions' part of ε33, 1.2% in e33 and 0.3% in C33.", "In 12 nitride alloys, the standard deviation between two or three quasi-random arrangements was 0 to 8% in e33, 1 to 12% in d33f and 0 to 5% in ε33."], "phases": {"wurtzite": {"static_permittivity_33": {"r²SCAN+rVV10": 14.95, "r²SCAN": 14.81, "PBEsol": 16.49, "LDA": 16.45}, "static_permittivity_11": {"r²SCAN+rVV10": 9.71, "r²SCAN": 9.76, "PBEsol": 10.26, "LDA": 10.06}, "optical_permittivity_33": {"r²SCAN+rVV10": 5.3, "r²SCAN": 5.28, "PBEsol": 5.85, "LDA": 5.79}, "optical_permittivity_11": {"r²SCAN+rVV10": 5.02, "r²SCAN": 4.99, "PBEsol": 5.46, "LDA": 5.42}, "e33_C_per_m2": {"r²SCAN+rVV10": 3.29, "r²SCAN": 3.17, "PBEsol": 3.61, "LDA": 3.81}, "e31_C_per_m2": {"r²SCAN+rVV10": -0.73, "r²SCAN": -0.68, "PBEsol": -0.79, "LDA": -0.86}, "e15_C_per_m2": {"r²SCAN+rVV10": -0.12, "r²SCAN": -0.1, "PBEsol": -0.13, "LDA": -0.14}, "d33f_pm_per_V": {"r²SCAN+rVV10": 20.3, "r²SCAN": 19.09, "PBEsol": 26.54, "LDA": 27.8}, "e31f_C_per_m2": {"r²SCAN+rVV10": -3.39, "r²SCAN": -3.12, "PBEsol": -4.28, "LDA": -4.77}, "thickness_coupling_kt2_percent": {"r²SCAN+rVV10": 33.6, "r²SCAN": 31.6, "PBEsol": 39.6, "LDA": 42.1}, "C33_GPa": {"r²SCAN+rVV10": 162, "r²SCAN": 166, "PBEsol": 136, "LDA": 137}, "C11_GPa": {"r²SCAN+rVV10": 297, "r²SCAN": 295, "PBEsol": 284, "LDA": 299}, "C12_GPa": {"r²SCAN+rVV10": 140, "r²SCAN": 135, "PBEsol": 141, "LDA": 154}, "C13_GPa": {"r²SCAN+rVV10": 131, "r²SCAN": 128, "PBEsol": 131, "LDA": 141}, "C44_GPa": {"r²SCAN+rVV10": 119, "r²SCAN": 117, "PBEsol": 114, "LDA": 120}, "sound_speed_along_c_km_per_s": {"r²SCAN+rVV10": 8.53, "r²SCAN": 8.53, "PBEsol": 8.17, "LDA": 8.27}, "gap_eV": {"r²SCAN+rVV10": 3.17, "r²SCAN": 3.24, "PBEsol": 2.63, "LDA": 2.52, "HSE06": 4.03}, "lattice_constants_A": {"r²SCAN+rVV10": [3.327, 4.855], "r²SCAN": [3.329, 4.88], "PBEsol": [3.334, 4.815], "LDA": [3.31, 4.75]}, "what_explains_them_in_r²SCAN+rVV10": {"c_over_a": 1.46, "mean_u": 0.4083, "least_and_most_buckling_of_a_column_A": [0.24, 0.54], "volume_per_cation_site_A3": 23.27, "density_g_per_cm3": 3.353, "by_element": {"Al": {"coordination": 4.0, "bond_A": 1.92, "bader_charge_e": 2.49, "born_charge_11_33_e": [2.64, 2.82], "shift_against_N_pm_per_MV_per_cm": 0.33, "shift_against_N_pm_per_percent_of_strain": 1.43}, "Sc": {"coordination": 4.1, "bond_A": 2.096, "bader_charge_e": 1.89, "born_charge_11_33_e": [2.98, 3.33], "shift_against_N_pm_per_MV_per_cm": 0.55, "shift_against_N_pm_per_percent_of_strain": 2.38}, "N": {"coordination": 3.8, "bond_A": 1.96, "bader_charge_e": -2.29, "born_charge_11_33_e": [-2.76, -2.99]}}, "mean_stress_in_the_plane_GPa": 5.2, "effective_polar_frequency_11_33_per_cm": [595, 450], "ions'_part_of_the_permittivity_33": {"linear": 9.65, "between fields of ±1 MV/cm": 9.63}, "with_the_ions_clamped": {"e33_C_per_m2": -0.35, "C33_GPa": 338}, "ions'_part_of_e33_C_per_m2": {"linear": 3.64, "between strains of ±0.5%": 3.65}}}}, "changes": {"from": "AlN with Sc on 33.3% of the cation sites, as a (0001) film at 0% biaxial strain", "the wurtzite phase's static permittivity along c": {"r²SCAN+rVV10": 2.02, "r²SCAN": 1.92, "PBEsol": 2.58, "LDA": 2.68, "methods_agree_on_the_sign": "yes"}, "the wurtzite phase's e33, in C/m²": {"r²SCAN+rVV10": 0.77, "r²SCAN": 0.75, "PBEsol": 0.92, "LDA": 0.95, "methods_agree_on_the_sign": "yes"}, "the wurtzite phase's d33 with its plane clamped, in pm/V": {"r²SCAN+rVV10": 8.24, "r²SCAN": 7.74, "PBEsol": 11.99, "LDA": 12.45, "methods_agree_on_the_sign": "yes"}, "the wurtzite phase's thickness coupling kt², in %": {"r²SCAN+rVV10": 12.6, "r²SCAN": 12.2, "PBEsol": 15.5, "LDA": 15.6, "methods_agree_on_the_sign": "yes"}, "the wurtzite phase's C33, in GPa": {"r²SCAN+rVV10": -47, "r²SCAN": -47, "PBEsol": -49, "LDA": -50, "methods_agree_on_the_sign": "yes"}}, "r²SCAN+rVV10_structure_of_the_wurtzite_phase": {"cell_A": [[9.98, 0.0, 0.0], [0.0, 11.524, 0.0], [0.0, 0.0, 9.711]], "fractional_positions": {"Al": "0.9987 0.0106 0.0036; 0.1656 0.2432 0.0029; 0.9974 0.1605 0.2545; 0.9936 0.0073 0.5056; 0.1519 0.2540 0.5032; 0.9945 0.1705 0.7542; 0.1630 0.4127 0.7565; 0.9924 0.6716 0.2596; 0.1564 0.9247 0.2567; 0.9906 0.4952 0.5109; 0.9951 0.6691 0.7454; 0.1589 0.9219 0.7519; 0.3325 0.1684 0.2633; 0.5071 0.4070 0.2630; 0.5111 0.2469 0.5026; 0.3406 0.4953 0.0095; 0.5025 0.7466 0.0001; 0.5107 0.9194 0.2594; 0.5145 0.7501 0.5065; 0.5055 0.9112 0.7479; 0.8333 0.2456 0.0028; 0.6702 0.1604 0.2587; 0.6741 0.9981 0.5072; 0.8328 0.2490 0.5050; 0.6752 0.1648 0.7498; 0.8302 0.4126 0.7543; 0.6590 0.4965 0.0008; 0.8370 0.9208 0.2593; 0.6778 0.5018 0.5062; 0.8290 0.7509 0.5082; 0.6728 0.6671 0.7557; 0.8398 0.9224 0.7482", "Sc": "0.1591 0.4112 0.2354; 0.9962 0.4990 0.9814; 0.1613 0.7557 0.9973; 0.1574 0.7548 0.4904; 0.3339 0.9990 0.9995; 0.5012 0.2527 0.9966; 0.3363 0.9970 0.4857; 0.3283 0.1658 0.7316; 0.5048 0.4183 0.7344; 0.3384 0.6721 0.2410; 0.3295 0.4941 0.4834; 0.3336 0.6676 0.7423; 0.6704 0.9997 0.9920; 0.8309 0.4121 0.2432; 0.8342 0.7574 0.9900; 0.6705 0.6676 0.2423", "N": "0.9965 0.0025 0.2001; 0.1647 0.2304 0.1998; 0.9936 0.1675 0.4499; 0.1431 0.4120 0.4492; 0.9994 0.0082 0.6991; 0.1461 0.2568 0.6978; 0.9989 0.1724 0.9499; 0.1804 0.4077 0.9615; 0.9940 0.5173 0.1942; 0.1532 0.7601 0.2221; 0.9811 0.6570 0.4586; 0.1482 0.9300 0.4494; 0.9972 0.4982 0.7149; 0.1529 0.7587 0.7104; 0.9986 0.6687 0.9373; 0.1530 0.9299 0.9482; 0.3369 0.0008 0.2281; 0.5021 0.2435 0.2175; 0.3306 0.1834 0.4646; 0.5200 0.4103 0.4630; 0.3340 0.9835 0.7051; 0.5160 0.2407 0.6995; 0.3243 0.1703 0.9463; 0.4981 0.4262 0.9483; 0.3468 0.4882 0.2162; 0.5053 0.7668 0.1943; 0.3472 0.6763 0.4629; 0.5217 0.9098 0.4541; 0.3166 0.4924 0.6970; 0.5183 0.7508 0.7009; 0.3405 0.6588 0.9713; 0.5013 0.9017 0.9415; 0.6709 0.0001 0.2097; 0.8336 0.2335 0.1984; 0.6719 0.1618 0.4550; 0.8324 0.4125 0.4601; 0.6711 0.9996 0.7055; 0.8333 0.2500 0.7002; 0.6776 0.1714 0.9433; 0.8162 0.4069 0.9537; 0.6531 0.4906 0.1963; 0.8446 0.7630 0.2053; 0.6716 0.6648 0.4573; 0.8361 0.9172 0.4577; 0.6849 0.5091 0.7006; 0.8327 0.7551 0.7078; 0.6589 0.6584 0.9553; 0.8494 0.9296 0.9407"}}, "run_times": ["one phase's search with PET-MAD, and its r²SCAN+rVV10 relaxations in our DFT code (96 atoms): 167 s on 4 vCPUs (AMD EPYC).", "one phase's search with PET-MAD, and its r²SCAN+rVV10 relaxations in our DFT code (96 atoms): 138 s on 8 vCPUs (AMD EPYC).", "one phase's r²SCAN+rVV10 relaxations in our DFT code as a clamped film, with starts and steps from PET-MAD (96 atoms): 200 s on 4 vCPUs (AMD EPYC).", "r²SCAN+rVV10 relaxations and responses to fields and strains, for 1 phase, in our DFT code (96 atoms): 1,177 s on 8 vCPUs (AMD EPYC).", "the phases relaxed again in r²SCAN, in our DFT code, with steps from PET-MAD (96 atoms): 78 s on 4 vCPUs (AMD EPYC).", "r²SCAN relaxations and responses to fields and strains, for 1 phase, in our DFT code (96 atoms): 646 s on 8 vCPUs (AMD EPYC).", "the phases relaxed again in PBEsol, in our DFT code, with steps from PET-MAD (96 atoms): 98 s on 4 vCPUs (AMD EPYC).", "PBEsol relaxations and responses to fields and strains, for 1 phase, in our DFT code (96 atoms): 555 s on 8 vCPUs (AMD EPYC).", "the phases relaxed again in LDA, in our DFT code, with steps from PET-MAD (96 atoms): 77 s on 4 vCPUs (AMD EPYC).", "LDA relaxations and responses to fields and strains, for 1 phase, in our DFT code (96 atoms): 552 s on 8 vCPUs (AMD EPYC).", "HSE06 single points in our DFT code, with a search for lower electronic states (96 atoms): 13 s on one H200."]}